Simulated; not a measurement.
{"formula": "RuSe2", "space_group": "Pa-3", "property": "an insulator's quasiparticle gap, with spin–orbit coupling", "method": {"name": "G₀W₀ with spin–orbit coupling, starting from the crystal as relaxed in r²SCAN", "program": "dft", "run_in": "G₀W₀ with spin–orbit coupling", "as_run": ["G₀W₀ from r²SCAN, by the DFT code, on the structure that r²SCAN relaxed in the DFT code, with the screening's full dependence on frequency and without phonons. Each band edge is then moved as spin–orbit coupling moves it in r²SCAN."], "by_quantity": ["band gap, least direct gap: G₀W₀ from r²SCAN, plus r²SCAN's shift by spin–orbit coupling"], "in_general": "One step of many-body perturbation theory corrects the band edges, usually r²SCAN's. With elements beyond Ni, each then moves as spin–orbit coupling moves it in r²SCAN. Excitons and phonons are left out. On 23 heavy-atom crystals it missed measured gaps by 0.2 eV on average and 0.9 at worst, mostly too wide. Beyond those, CsF's was 0.8 too narrow. Those tests extrapolated the basis, where this calculation takes the DFT code's correction for it, and their errors needn't hold where compact d or f levels form a band edge. The DFT code calculates the quasiparticle levels, and r²SCAN's with and without the coupling. Our own scripts extrapolate the first in k-points, apply the DFT code's correction for the incomplete basis, interpolate them onto the crystal's denser bands, and add the coupling's effect.", "caveats": ["No parameter was fitted to measurement, but r²SCAN is G₀W₀'s usual start here because it came nearest to measured gaps in tests, which may have included this crystal."]}, "notes": ["G₀W₀ from r²SCAN, by the DFT code, on the structure that r²SCAN relaxed in the DFT code, with the screening's full dependence on frequency and without phonons. Each band edge is then moved as spin–orbit coupling moves it in r²SCAN."], "caution": "Some of these results are doubtful; see the notes after them.", "structure": {"cell": {"a": 5.971}, "sites": [["Ru", "4a", 0, 0, 0], ["Se", "8c", 0.3803, 0.3803, 0.3803]], "relaxed_in": "r²SCAN", "starting_structure": "a measured one from the Crystallography Open Database"}, "values": {"band_gap_by_G₀W₀_plus_r²SCAN's_shift_by_spin–orbit_coupling_in_eV": 0.73, "least_direct_gap_by_G₀W₀_plus_r²SCAN's_shift_by_spin–orbit_coupling_in_eV": 0.93, "excess_of_the_least_direct_gap_over_the_band_gap_by_G₀W₀_plus_r²SCAN's_shift_by_spin–orbit_coupling_in_eV": 0.19}, "notes_on_the_results": {"notes": ["Band gap in G₀W₀, with spin–orbit coupling: 0.73 eV, indirect, from a point near k = (0.42, 0, 0) to Γ. The least direct gap is 0.93 eV, at Γ. Here k is in the reciprocal axes of the conventional cell. Without the coupling the band gap is 0.75 eV. The steps and the error that follow are of that gap.", "In r²SCAN, G₀W₀'s two edge states lie 0.50 eV apart. With bare exact exchange in place of r²SCAN's exchange and correlation they would lie 6.4 eV apart, so screening takes back 5.7 eV. The quasiparticles' weights Z are 0.73 at the top and 0.79 at the bottom.", "Convergence: 64 k-points, with the screening and the empty bands cut off at 100 eV, give an unconverged 0.32 eV between the final edge states. Extrapolating the mesh, from 32 and 64 points, changes that by 0.00 eV. The DFT code's own correction for the incomplete basis, taken from two further runs on that finer mesh, one without it and one with it and with the program's own choice of bands and screening cutoff, changes those states' separation by +0.42 eV. An edge lies between the mesh's points, where the correction is interpolated. The numerical error is about ±0.25 eV, mostly from the basis. That error's share from the basis isn't measured for this crystal, but is taken as 40% of the correction, and at least 0.25 eV.", "The compact d levels of Ru converge very slowly with the basis in GW, so where they form a band edge, the gap rests on the DFT code's correction for that basis, and may be off by a few tenths of an eV. But its accuracy isn't established for Ru, where the error may be larger."], "on_the_method": {"caveats": ["The compact d levels of Ru converge very slowly with the basis in GW, so where they form a band edge, the gap rests on the DFT code's correction for that basis, and may be off by a few tenths of an eV. But its accuracy isn't established for Ru, where the error may be larger.", "An edge lies between the mesh's points, where the correction is interpolated. The numerical error is about ±0.25 eV, mostly from the basis. That error's share from the basis isn't measured for this crystal, but is taken as 40% of the correction, and at least 0.25 eV."], "uncertainty_of_the_calculation": {"band gap": "0.25 eV"}}}, "run_times": {"this_calculation": ["G₀W₀@r²SCAN quasiparticle energies with their ground state (12 atoms, 32 k-points, 579 bands, 100 eV screening cutoff): 31 s on 4 vCPUs (Intel Xeon).", "G₀W₀@r²SCAN quasiparticle energies with their ground state (12 atoms, 4×4×4 k-mesh, 579 bands, 100 eV screening cutoff): 24 s on 16 vCPUs (Intel Xeon).", "G₀W₀@r²SCAN quasiparticle energies without the basis correction, with their ground state (12 atoms, 4×4×4 k-mesh, 579 bands, 100 eV screening cutoff): 31 s on 16 vCPUs (AMD EPYC).", "G₀W₀@r²SCAN quasiparticle energies with the basis correction, with their ground state (12 atoms, 4×4×4 k-mesh, 399 bands, 100 eV screening cutoff): 33 s on 16 vCPUs (AMD EPYC).", "r²SCAN single point with band energies, 2 runs (12 atoms, 108 k-points): 4 s (bands at 2 k-points) and 8 s (bands at 7 k-points) on 4 vCPUs.", "r²SCAN+SOC single point with band energies (12 atoms, 5×5×5 k-mesh, with a search for the band edges over many further k-points): 9 s on 16 vCPUs (AMD EPYC).", "Together these used 29 vCPU-minutes."]}}